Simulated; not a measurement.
{"formula": "SrSnS3", "space_group": "Cmcm", "property": "phonon spectrum", "method": {"name": "harmonic phonons by finite displacements in r²SCAN", "program": "The DFT code for the forces and phonopy 4.13 for the interpolation, with our own scripts for the force constants and sums", "known_error": "In our tests of r²SCAN on insulators without moments, the highest optical frequency at Γ, without any longitudinal shift, was typically 1.3% from the measured one (91 crystals) and the entropy at 298 K 1.2% (62), with nine in ten within about 6 and 4%, but one soft polar mode was 30% too low."}, "notes": ["The force constants are from frozen waves at 6 distinct wavevectors, on a superlattice that is at least 7 Å across.", "The LO–TO splitting is from Born charges and ε∞ found by perturbation theory with r²SCAN.", "The optical frequencies at Γ are without the shift of the longitudinal modes.", "On a superlattice under 10 Å across the displacements may be off by 5% or more, since it has few of the long waves on which they rest.", "The sums over the modes are given whether or not the crystal survives to each temperature, and leave out anharmonicity and thermal expansion.", "An instability between the calculated wavevectors could be missed, as could a weak one to a uniform strain.", "The Debye temperature is that of a Debye spectrum with the same mean frequency, and can lie far from the usual one, which rests on the sound waves.", "The dispersion's lines are in the reciprocal axes of the conventional cell, and run from Γ up to the wave that doubles the primitive cell. A point with * is interpolated, which is least sure for the lowest branches, and can make a real mode imaginary. At ζ = 0 the longitudinal modes have their shift for that direction. On a superlattice under 10 Å across, a low mode with * can be off by half or more, as one was in our test of HfVGe.", "Wavevectors q are in the reciprocal axes of the conventional cell. After ≡ comes the shortest equivalent one.", "The values leave out spin–orbit coupling."], "caution": "The crystal's structure or ground state is in some doubt; see the notes after the results.", "structure": {"cell": {"a": 3.822, "b": 12.691, "c": 9.529}, "sites": [["Sr", "4c", 0, 0.2521, 0.25], ["Sn", "4a", 0, 0, 0], ["S", "4c", 0, 0.9288, 0.25], ["S", "8f", 0, 0.364, 0.5445]], "relaxed_in": "r²SCAN", "starting_structure": "a calculated one from the Alexandria database"}, "values": {"has_imaginary_modes": false, "highest_frequency_cm-1": 353, "optical_frequencies_at_gamma_cm-1": [64, 64, 65, 87, 102, 103, 113, 136, 153, 158, 159, 173, 175, 176, 195, 195, 208, 210, 229, 243, 258, 267, 267, 274, 296, 326, 338], "highest_longitudinal_frequency_at_gamma_cm-1": 353, "frequencies_at_zone_boundary_cm-1": {"q = (1, 0, 0) ≡ (0, 1, 0)": [37, 56, 63, 65, 65, 68, 76, 81, 101, 115, 140, 141, 153, 165, 165, 172, 172, 182, 183, 220, 224, 231, 239, 265, 274, 278, 296, 319, 327, 333], "q = (0, 0, 1/2)": [44, 44, 50, 50, 66, 66, 82, 82, 121, 121, 135, 135, 158, 158, 176, 176, 194, 194, 211, 211, 229, 229, 259, 259, 266, 266, 285, 285, 347, 347], "q = (1, 0, 1/2) ≡ (0, 1, 1/2)": [52, 52, 57, 57, 73, 73, 74, 74, 126, 126, 141, 141, 146, 146, 175, 175, 179, 179, 203, 203, 222, 222, 264, 264, 267, 267, 300, 300, 337, 337], "q = (1/2, 1/2, 0)": [74, 76, 86, 86, 90, 93, 95, 116, 145, 148, 162, 172, 184, 184, 186, 195, 200, 202, 214, 226, 229, 229, 231, 245, 271, 275, 277, 284, 319, 322], "q = (1/2, 1/2, 1/2)": [79, 79, 89, 89, 94, 94, 111, 111, 145, 145, 168, 168, 172, 172, 191, 191, 205, 205, 219, 219, 230, 230, 247, 247, 263, 263, 280, 280, 323, 323]}, "dispersion_cm-1": {"(ζ, 0, 0)": {"ζ = 0": [0, 0, 0, 64, 65, 71, 87, 102, 103, 113, 136, 153, 158, 163, 173, 175, 176, 195, 208, 210, 229, 243, 258, 267, 267, 274, 296, 300, 326, 338], "ζ = 1/2*": [74, 80, 82, 86, 91, 91, 98, 121, 129, 162, 167, 167, 183, 184, 186, 195, 202, 203, 212, 216, 229, 234, 238, 242, 268, 275, 278, 286, 319, 322], "ζ = 1": [37, 56, 63, 65, 65, 68, 76, 81, 101, 115, 140, 141, 153, 165, 165, 172, 172, 182, 183, 220, 224, 231, 239, 265, 274, 278, 296, 319, 327, 333]}, "(0, ζ, 0)": {"ζ = 0": [0, 0, 0, 64, 64, 65, 87, 102, 103, 113, 142, 158, 159, 167, 173, 175, 176, 195, 195, 208, 210, 231, 243, 267, 267, 274, 296, 318, 326, 338], "ζ = 1/2*": [34, 35, 52, 54, 66, 74, 76, 87, 91, 130, 139, 153, 155, 165, 168, 175, 178, 181, 186, 216, 220, 231, 242, 266, 272, 274, 296, 318, 326, 336], "ζ = 1": [37, 56, 63, 65, 65, 68, 76, 81, 101, 115, 140, 141, 153, 165, 165, 172, 172, 182, 183, 220, 224, 231, 239, 265, 274, 278, 296, 319, 327, 333]}, "(0, 0, ζ)": {"ζ = 0": [0, 0, 0, 64, 64, 65, 91, 102, 103, 113, 136, 153, 158, 159, 173, 175, 195, 195, 208, 210, 228, 229, 258, 262, 267, 267, 274, 296, 338, 353], "ζ = 1/4*": [24, 25, 45, 58, 65, 66, 75, 105, 106, 119, 132, 148, 158, 159, 174, 176, 194, 195, 209, 211, 228, 230, 257, 262, 266, 267, 277, 293, 341, 351], "ζ = 1/2": [44, 44, 50, 50, 66, 66, 82, 82, 121, 121, 135, 135, 158, 158, 176, 176, 194, 194, 211, 211, 229, 229, 259, 259, 266, 266, 285, 285, 347, 347]}}, "density_of_states": {"bin_width_cm-1": 20, "percent_of_modes": [0, 1, 3, 8, 11, 6, 5, 5, 11, 8, 8, 9, 5, 10, 4, 1, 6, 0]}, "mean_frequency_cm-1": 182, "mean_frequency_by_element_cm-1": {"Sr": 114, "Sn": 131, "S": 221}, "debye_temperature_of_the_mean_frequency_K": 349, "widest_gap_cm-1": 0, "zero_point_energy_meV_per_atom": 33.8, "vibrational_free_energy_meV_per_atom": {"50 K": 33, "100 K": 30, "200 K": 12, "298 K": -16, "600 K": -146, "1000 K": -377}, "vibrational_entropy_J_per_K_mol_atoms": {"50 K": 3.2, "100 K": 10.5, "200 K": 23.2, "298 K": 32.1, "600 K": 48.9, "1000 K": 61.5}, "isochoric_heat_capacity_J_per_K_mol_atoms": {"50 K": 6.5, "100 K": 14.7, "200 K": 21.3, "298 K": 23.2, "600 K": 24.5, "1000 K": 24.8}, "isochoric_specific_heat_at_298_K_J_per_g_K": 0.383, "mean_on_site_force_constant_N_per_m": {"Sr": 79, "Sn": 150, "S": 101}, "rms_displacement_along_one_axis_at_298_K_Å": {"Sr": 0.104, "Sn": 0.088, "S": 0.096}, "rms_displacement_along_one_axis_at_0_K_Å": {"Sr": 0.045, "Sn": 0.037, "S": 0.053}, "rms_displacement_by_axis_at_298_K_Å": {"Sr": {"a": 0.092, "b": 0.115, "c": 0.103}, "Sn": {"a": 0.085, "b": 0.094, "c": 0.085}, "S": {"a": 0.103, "b": 0.096, "c": 0.089}}}, "ground_state": {"method": "r²SCAN", "program": "dft", "energy_above_hull_meV_per_atom": 58, "magnetic_order": "none"}, "notes_on_the_results": {"notes": ["The zone's boundary is listed only where a wave doubles the cell. The softest mode there has 63% of its kinetic energy on Sn, 20% on S and 17% on Sr, and moves the atoms mostly along a. Sn moves furthest.", "The spectrum has no gap wider than 6 cm⁻¹.", "The remaining notes are on the crystal's structure and ground state.", "Another structure of this formula, one from the Materials Project in space group Pnma, lies 54 meV per atom below the crystal.", "At its size, the gap in r²SCAN is typically 20 to 40% too narrow, by our tests, and can be under half the real one."]}, "run_times": {"this_property": ["r²SCAN single point (10 atoms, 320 k-points): 53 s on 4 vCPUs (Intel Xeon).", "r²SCAN single point, 47 runs: from 11 s (10 atoms, 320 k-points) to 62 s (20 atoms, 160 k-points) on 16 vCPUs, summing to 26 min.", "r²SCAN DFPT permittivity and Born charges with their ground state (10 atoms, 160 k-points, further k-points of its own for the field's response): 34 s on 16 vCPUs (AMD EPYC).", "phonopy, phonon spectrum and thermal properties from given force constants (10 atoms): 2 s on 4 vCPUs (AMD EPYC).", "phonopy, phonon density of states from given force constants (10 atoms): 2 s on 4 vCPUs (AMD EPYC).", "phonopy, phonon dispersion from given force constants (10 atoms): 1 s on 4 vCPUs (AMD EPYC).", "Together these used 7.0 vCPU-hours."]}}